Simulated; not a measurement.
{"formula": "V3Fe2N", "space_group": "P4_132", "property": "magnetocrystalline anisotropy and orbital moments", "method": {"name": "r²SCAN with spin–orbit coupling, by second variation with a local stand-in for r²SCAN's exchange–correlation kernel in the spins' response", "program": "dft", "known_error": "We haven't tested its orbital moments against measurements."}, "notes": ["Orbital moments are means over a site's atoms, within atomic spheres, in second variation, and positive where parallel to the atom's spin.", "The finest k-mesh has 128 points, with 150 empty bands and a smearing of 0.1 eV.", "The remaining notes are on the crystal's structure and ground state.", "r²SCAN can give a metal moments that are too large, or that the real one lacks, and can choose the wrong order."], "values": {"anisotropy_constant_MJ_per_m3": null, "spin_magnetisation_T": 0.83, "orbital_moments_μB": {"spins along a": {"Fe": 0.04}}}, "structure": {"cell": {"a": 6.447}, "sites": [["V", "12d", 0.125, 0.2071, 0.4571], ["Fe", "8c", 0.0728, 0.0728, 0.0728], ["N", "4a", 0.375, 0.375, 0.375]], "relaxed_in": "r²SCAN", "starting_structure": "a calculated one from the Alexandria database"}, "ground_state": {"method": "r²SCAN", "program": "dft", "energy_above_hull_meV_per_atom": 139, "magnetic_order": "ferromagnetic"}, "notes_on_the_results": {"notes": ["Spin–orbit coupling is added to the collinear state by second variation. In r²SCAN the spin moments within atomic spheres are Fe 2.52 μB.", "The crystal and its order are cubic, so to second order in the coupling no direction is favoured. The fourth-order constant that is left isn't calculated. In a metal it is usually some hundredths of a MJ/m³, but can be much more where an atom has a large orbital moment."]}, "run_times": {"this_property": ["r²SCAN single point with force-theorem magnetic anisotropy (24 atoms, 128 k-points, spin-polarised): 2.5 min on 16 vCPUs (Intel Xeon)."]}}